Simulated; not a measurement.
{"formula": "CaZn2(O2)(PO4)2", "space_group": "C2/c", "property": "Bader charges", "method": {"name": "r²SCAN, with Bader's analysis of the density", "program": "our DFT code", "known_error": "In our tests on over 100 crystals, our DFT code's and VASP's mean charges of an element differed by 0.01 e in the median, and by about 0.3 e at most, in perchlorates, where our DFT code's match a calculation with all the electrons."}, "notes": ["Sites are numbered by element in the order of the structure's list, and are given only where an element's atoms differ by 0.05 e or more.", "A Bader charge is not an oxidation state: in a salt it's usually smaller, and in an alloy it also counts how the atoms share the space.", "Our own script averages the atoms' charges, and gives any maximum of the density on a bond between two like atoms of a non-metal or metalloid to those atoms.", "The remaining notes are on the crystal's structure and ground state.", "Where the moments lie on non-metals, the gap in r²SCAN can be far narrower than a hybrid functional's.", "r²SCAN can choose the wrong magnetic order, or give one to a crystal that really has none."], "values": {"mean_charges_e": {"Ca": 1.68, "Zn": 1.4, "P": 3.88, "O": -1.22}, "charges_of_unlike_sites_e": {"O1": -0.01, "O2": -1.57, "O3": -1.53, "O4": -1.52, "O5": -1.49}, "mean_basin_volumes_Å3": {"Ca": 12.8, "Zn": 10.7, "P": 2.8, "O": 16.3}}, "structure": {"cell": {"a": 17.415, "b": 7.445, "c": 6.649, "beta": 109.12}, "sites": [["Ca", "4e", 0, 0.1209, 0.25], ["Zn", "8f", 0.2132, 0.4906, 0.4694], ["P", "8f", 0.1489, 0.1777, 0.6705], ["O", "8f", 0.0221, 0.4388, 0.0417], ["O", "8f", 0.0737, 0.0585, 0.6099], ["O", "8f", 0.1447, 0.2833, 0.4662], ["O", "8f", 0.1519, 0.2983, 0.857], ["O", "8f", 0.2275, 0.0576, 0.7322]], "relaxed_in": "r²SCAN", "starting_structure": "a calculated one from the Alexandria database"}, "ground_state": {"method": "r²SCAN", "program": "our DFT code", "energy_above_hull_meV_per_atom": 36, "magnetic_order": "antiferromagnetic"}, "run_times": {"this_property": ["Our DFT code, r²SCAN single point with Bader charges (30 atoms, 84 k-points, spin-polarised): 83 s on 16 vCPUs (AMD EPYC)."]}}